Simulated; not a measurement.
{"material": "amorphous La₀.₇B₀.₃O₁.₅ on Si", "family": "amorphous insulators on silicon, germanium and other cubic channels", "design": {"channel": "Si", "host": "La", "guest": "B", "share": 0.3, "nitrogen": 0}, "what": "one cell of amorphous La₀.₇B₀.₃O₁.₅", "formula": "La28B12O60", "method": "Quenched from the melt with the learned potential PET-MAD, which also gave the vibrations, and relaxed with its cell in r²SCAN (our DFT code). The gap with vibrations is from one snapshot, so its difference from the gap at rest is noisy. A gap is at Γ. It passes over one filled level for every 20 anions, and up to as many empty ones that are spread over fewer than ten atoms. The optical permittivity is from r²SCAN in VASP.", "check_against_measurements": {"summary": "This method failed its check, against internal photoemission from one group on 12 channels and photoemission from seven groups on silicon. Between channels, a change in the insulator's conduction edge over the channel's valence edge was 0.68 eV off (root mean square), where 0.5 was allowed and predicting no change gives 0.70. A change of insulator was 0.69 eV off for electrons, against 0.64, and 0.87 for holes, against 0.92. Without silica, both were about twice as far off as predicting no change. Against internal photoemission, the conduction edges of insulators other than silica lay 0.5 eV too low on silicon, on average, and 0.5 eV too high on germanium. Barriers for holes were 0.7 eV too high on average, and Al₂O₃'s and HfO₂'s on silicon 0.9 to 2.3 eV too high. Nine of the alloy channels weren't compared, SiGe among them. The channel's gap, which the barrier for electrons subtracts, is unchecked, as are the density, the permittivity and the bonds.", "properties": {}}, "caveats": ["By our own rule, a cell is partly crystallised if its cations' strongest Bragg peak is over half a perfect crystal's. Glassy ones have 0.15 to 0.4 of it, and some lie between.", "The hybrid's gaps of these glasses can miss those of real films by about 2 eV either way. Silica's is 9.9 eV against a measured 8.9 (Afanas'ev and Stesmans, 2000)."], "quench_ps": 13.8, "partly_crystallised": false, "density_g_cm3": 5.329, "optical_permittivity_zz": 3.634, "gap_ev": {"r2scan": 4.249, "hse06": 5.332, "dielectric_dependent_pbe0": 6.297, "dielectric_dependent_pbe0_with_vibrations": 6.063}, "cations": {"B": {"anions_around": 3.0, "median_bond_angstrom": 1.38}, "La": {"anions_around": 7.0, "median_bond_angstrom": 2.521}}, "largest_force_left_ev_angstrom": 0.057, "structure_from_learned_potential": {"lattice_angstrom": [[11.564, 0.0, 0.0], [0.0, 11.564, 0.0], [0.0, 0.0, 11.564]], "sites_fractional": [["La", 0.6172, 0.3348, 0.418], ["La", 0.0241, 0.1558, 0.0847], ["O", 0.6489, 0.5616, 0.6439], ["B", 0.0857, 0.3987, 0.9877], ["B", 0.7133, 0.1567, 0.985], ["O", 0.1563, 0.601, 0.2546], ["La", 0.2318, 0.6328, 0.8433], ["B", 0.9211, 0.921, 0.1273], ["O", 0.6573, 0.353, 0.7667], ["O", 0.3952, 0.6605, 0.7307], ["La", 0.3073, 0.423, 0.089], ["O", 0.5646, 0.7955, 0.9263], ["La", 0.4144, 0.118, 0.0282], ["B", 0.4257, 0.2322, 0.2674], ["O", 0.4336, 0.5547, 0.2098], ["O", 0.4361, 0.9478, 0.1416], ["O", 0.9013, 0.6195, 0.2105], ["La", 0.7044, 0.9188, 0.5776], ["O", 0.0408, 0.9047, 0.1169], ["O", 0.3727, 0.9139, 0.5822], ["La", 0.6132, 0.9942, 0.2516], ["La", 0.5961, 0.1755, 0.7182], ["La", 0.7233, 0.9096, 0.9232], ["O", 0.7632, 0.4177, 0.544], ["O", 0.5192, 0.9838, 0.4511], ["O", 0.0239, 0.1748, 0.5293], ["O", 0.101, 0.0274, 0.3482], ["O", 0.9904, 0.0645, 0.9186], ["La", 0.4409, 0.8681, 0.7841], ["O", 0.6722, 0.4884, 0.9634], ["La", 0.3905, 0.7098, 0.5365], ["O", 0.2458, 0.5637, 0.558], ["B", 0.5046, 0.5534, 0.3054], ["O", 0.6007, 0.9771, 0.7554], ["B", 0.7508, 0.4901, 0.6364], ["La", 0.2651, 0.4772, 0.3801], ["La", 0.1756, 0.2115, 0.3935], ["La", 0.4492, 0.7431, 0.0801], ["O", 0.7534, 0.9047, 0.3735], ["La", 0.5216, 0.4931, 0.8252], ["O", 0.3033, 0.8038, 0.9181], ["O", 0.4611, 0.3209, 0.0166], ["La", 0.6234, 0.3933, 0.1217], ["La", 0.2095, 0.2149, 0.7719], ["B", 0.217, 0.7041, 0.2588], ["La", 0.7506, 0.7104, 0.3023], ["O", 0.954, 0.9146, 0.5612], ["O", 0.4602, 0.5651, 0.4148], ["O", 0.6374, 0.0759, 0.0308], ["O", 0.7688, 0.7019, 0.548], ["O", 0.0522, 0.7479, 0.8742], ["O", 0.6201, 0.527, 0.296], ["O", 0.9398, 0.2322, 0.2771], ["O", 0.8793, 0.0208, 0.1733], ["O", 0.2567, 0.7552, 0.3583], ["O", 0.3363, 0.1678, 0.2264], ["O", 0.487, 0.2802, 0.5615], ["La", 0.1509, 0.9408, 0.9083], ["B", 0.8237, 0.2569, 0.2935], ["O", 0.1691, 0.3494, 0.2229], ["O", 0.1665, 0.3168, 0.9542], ["La", 0.9059, 0.0475, 0.3971], ["O", 0.581, 0.7528, 0.6094], ["O", 0.1198, 0.5129, 0.9968], ["O", 0.0695, 0.5578, 0.6631], ["O", 0.3419, 0.0715, 0.8453], ["La", 0.025, 0.702, 0.079], ["La", 0.2502, 0.9571, 0.2292], ["O", 0.7846, 0.3665, 0.2708], ["O", 0.9879, 0.2795, 0.7604], ["O", 0.2341, 0.7575, 0.1529], ["O", 0.7533, 0.1142, 0.6056], ["O", 0.9792, 0.3655, 0.0292], ["O", 0.1557, 0.7381, 0.6193], ["O", 0.7521, 0.1426, 0.8719], ["O", 0.2768, 0.2851, 0.5718], ["O", 0.0778, 0.4087, 0.4264], ["O", 0.751, 0.1807, 0.3481], ["B", 0.4071, 0.9838, 0.4874], ["La", 0.8214, 0.3674, 0.8749], ["O", 0.3915, 0.3278, 0.7368], ["O", 0.378, 0.562, 0.9618], ["O", 0.605, 0.7881, 0.2094], ["O", 0.5398, 0.2056, 0.2448], ["La", 0.9411, 0.7328, 0.6923], ["O", 0.1325, 0.0288, 0.7182], ["La", 0.1532, 0.9379, 0.5428], ["B", 0.1541, 0.6175, 0.6074], ["La", 0.9892, 0.4415, 0.2444], ["B", 0.6665, 0.6726, 0.5995], ["O", 0.8266, 0.8792, 0.7582], ["O", 0.8397, 0.5119, 0.7113], ["O", 0.4068, 0.3346, 0.3259], ["O", 0.8507, 0.8326, 0.0883], ["B", 0.3851, 0.3029, 0.6192], ["O", 0.3158, 0.0384, 0.4339], ["O", 0.2084, 0.0649, 0.0596], ["La", 0.9252, 0.0822, 0.7223], ["La", 0.9706, 0.3749, 0.5874], ["O", 0.751, 0.2515, 0.0444]]}, "structure_after_r2scan": {"lattice_angstrom": [[11.433, -0.092, -0.055], [-0.092, 11.561, -0.041], [-0.055, -0.041, 11.739]], "sites_fractional": [["La", 0.6143, 0.3309, 0.4235], ["La", 0.0185, 0.1527, 0.0869], ["O", 0.6568, 0.555, 0.6319], ["B", 0.0826, 0.3957, 0.9879], ["B", 0.7102, 0.1589, 0.9852], ["O", 0.1476, 0.6013, 0.2436], ["La", 0.232, 0.6345, 0.8417], ["B", 0.9156, 0.916, 0.1288], ["O", 0.6531, 0.354, 0.7711], ["O", 0.3935, 0.6756, 0.7262], ["La", 0.3047, 0.4281, 0.0837], ["O", 0.5615, 0.8045, 0.9298], ["La", 0.4179, 0.1196, 0.036], ["B", 0.4194, 0.2321, 0.2737], ["O", 0.434, 0.5488, 0.2101], ["O", 0.4337, 0.9486, 0.148], ["O", 0.8935, 0.6117, 0.207], ["La", 0.7081, 0.917, 0.5784], ["O", 0.0369, 0.9004, 0.1235], ["O", 0.3768, 0.9204, 0.584], ["La", 0.6162, 0.9935, 0.254], ["La", 0.5877, 0.1717, 0.7262], ["La", 0.7292, 0.9123, 0.92], ["O", 0.7742, 0.4071, 0.5453], ["O", 0.5216, 0.9839, 0.4489], ["O", 0.0317, 0.1704, 0.5357], ["O", 0.1008, 0.0354, 0.3436], ["O", 0.9696, 0.0533, 0.9288], ["La", 0.4365, 0.8788, 0.7876], ["O", 0.6773, 0.4942, 0.9629], ["La", 0.3905, 0.7171, 0.5316], ["O", 0.2442, 0.5704, 0.5466], ["B", 0.5054, 0.5519, 0.3062], ["O", 0.6073, 0.9699, 0.7504], ["B", 0.7595, 0.4851, 0.6313], ["La", 0.2639, 0.4876, 0.3708], ["La", 0.1846, 0.2149, 0.3959], ["La", 0.4488, 0.7475, 0.08], ["O", 0.7559, 0.9038, 0.3748], ["La", 0.5293, 0.5045, 0.8202], ["O", 0.297, 0.812, 0.9156], ["O", 0.458, 0.3209, 0.0274], ["La", 0.6254, 0.3988, 0.1208], ["La", 0.2241, 0.2151, 0.7836], ["B", 0.2162, 0.7016, 0.2465], ["La", 0.7501, 0.7102, 0.3035], ["O", 0.9537, 0.921, 0.5639], ["O", 0.46, 0.568, 0.4123], ["O", 0.636, 0.0755, 0.0304], ["O", 0.7823, 0.6923, 0.5372], ["O", 0.0453, 0.7384, 0.8755], ["O", 0.6213, 0.524, 0.2988], ["O", 0.9337, 0.2282, 0.2735], ["O", 0.8714, 0.0143, 0.1746], ["O", 0.2662, 0.7464, 0.3437], ["O", 0.3298, 0.1654, 0.2301], ["O", 0.4864, 0.2834, 0.5714], ["La", 0.1303, 0.9295, 0.9163], ["B", 0.8171, 0.252, 0.2934], ["O", 0.1702, 0.3537, 0.2224], ["O", 0.1647, 0.3144, 0.957], ["La", 0.9078, 0.0493, 0.3991], ["O", 0.5886, 0.7411, 0.5811], ["O", 0.1159, 0.5111, 0.9897], ["O", 0.0848, 0.5593, 0.6732], ["O", 0.387, 0.1006, 0.8348], ["La", 0.0155, 0.6935, 0.0773], ["La", 0.2454, 0.9561, 0.2284], ["O", 0.7773, 0.3606, 0.2726], ["O", 0.9889, 0.278, 0.7656], ["O", 0.2298, 0.7561, 0.1428], ["O", 0.7527, 0.1128, 0.6109], ["O", 0.977, 0.3613, 0.0326], ["O", 0.152, 0.7428, 0.6106], ["O", 0.747, 0.1459, 0.8729], ["O", 0.274, 0.2768, 0.5846], ["O", 0.0779, 0.4091, 0.4265], ["O", 0.7459, 0.175, 0.3498], ["B", 0.4096, 0.9846, 0.4861], ["La", 0.8198, 0.3685, 0.8753], ["O", 0.3879, 0.3553, 0.7359], ["O", 0.3825, 0.5656, 0.9579], ["O", 0.6025, 0.7881, 0.2122], ["O", 0.5347, 0.2129, 0.2468], ["La", 0.9416, 0.7266, 0.6901], ["O", 0.1394, 0.0283, 0.7351], ["La", 0.1524, 0.9516, 0.553], ["B", 0.1581, 0.6223, 0.6054], ["La", 0.9856, 0.437, 0.2472], ["B", 0.6756, 0.663, 0.5811], ["O", 0.8295, 0.8695, 0.7575], ["O", 0.8462, 0.5106, 0.7092], ["O", 0.3967, 0.325, 0.3448], ["O", 0.8466, 0.8276, 0.0833], ["B", 0.3835, 0.3107, 0.6255], ["O", 0.3157, 0.0336, 0.4314], ["O", 0.2071, 0.0634, 0.0496], ["La", 0.9243, 0.0861, 0.7262], ["La", 0.9853, 0.3727, 0.5941], ["O", 0.7485, 0.2543, 0.0442]]}, "run_times": ["r²SCAN and HSE06 on the channel's crystal in our DFT code (8 atoms): 26 s on 16 vCPUs (Intel Xeon).", "melt, quench and vibrations of the glass with PET-MAD, 6 runs (100 atoms): 1,218 to 2,133 s each on 4 vCPUs (AMD EPYC, Intel Xeon).", "r²SCAN relaxation of the glass in our DFT code, 6 runs (100 atoms): 133 to 934 s each on 16 vCPUs (AMD EPYC, Intel Xeon).", "levels of the glass in our DFT code, once with HSE06 and twice with dielectric-dependent PBE0, 6 runs (100 atoms): 219 to 405 s each on 16 vCPUs (AMD EPYC, Intel Xeon).", "melt and quench of the insulator on the channel with PET-MAD, 10 runs (214 atoms): 681 to 6,609 s each on 16 vCPUs (AMD EPYC, Intel Xeon).", "r²SCAN relaxation of the stack in our DFT code, 10 runs (214 atoms): 120 to 670 s each on 16 vCPUs (AMD EPYC, Intel Xeon)."]}